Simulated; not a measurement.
{"formula": "BaSb2", "space_group": "P2_1/m", "property": "phonon-limited electrical resistivity", "method": {"name": "An attempt at harmonic phonons and their coupling to the electrons by linear response in r²SCAN, without spin–orbit coupling, and then at the Boltzmann equation, whose result our own script scales to the converged plasma energy", "program": "dft"}, "notes": ["The second relaxation and the linear response have no dispersion forces."], "caution": "Some of these results are doubtful; see the notes after them.", "values": {"resistivity_300K_microohm_cm": null}, "structure": {"cell": {"a": 5.194, "b": 4.388, "c": 9.469, "beta": 101.13}, "sites": [["Ba", "2e", 0.0859, 0.25, 0.2152], ["Sb", "2e", 0.4536, 0.25, 0.8965], ["Sb", "2e", 0.6704, 0.25, 0.4782]], "relaxed_in": "r²SCAN+rVV10", "starting_structure": "a calculated one from the Materials Project"}, "ground_state": {"method": "r²SCAN+rVV10", "program": "dft", "energy_above_hull_meV_per_atom": 0, "magnetic_order": "none"}, "notes_on_the_results": {"notes": ["No value is given. It is a semimetal or a poor metal, with a plasma energy of 0.6 eV in r²SCAN, whose few carriers depend too much on the functional and the mesh.", "The run's numbers follow all the same. They may be far off.", "The DFT code relaxed the crystal again in r²SCAN, where its volume is 2.7% larger. Linear response gave its harmonic phonons and their coupling to the electrons, on a mesh that stands for a supercell 12 Å wide. The electrons' smearing of 0.4 eV, with which the phonons were calculated, can hide a weak charge-density wave. For the sums over the Fermi surface, the phonons and their coupling were interpolated onto a much denser mesh.", "By the Boltzmann equation, phonons give a perfect crystal 379 μΩ cm at 300 K, as the inverse of its mean conductivity. Its principal values are 244 along b, 410 at 6° to a and 726 at 17° to c.", "Carriers, in r²SCAN: a plasma energy of 0.58 eV, 0.06 states per eV per atom at the Fermi level, and a root mean square speed of 0.27 × 10⁶ m/s. The plasma energy is a root mean square over directions. Its principal values are 0.472 at 15° to c, 0.609 at 4° to a and 0.646 along b. The density of states is averaged over much less than 0.1 eV, and a mean over that range differs from it.", "Scattering: λ = 0.29, and λ_tr = 0.21 with each collision counted by how much it turns the current. Half of λ_tr comes from phonons under 2.1 meV. Phonons this soft may be real, or too soft. In our test, r²SCAN gave Cd such phonons, and two to three times its measured resistivity. The lifetime, by Drude's formula, is 38.3 fs.", "In μΩ cm, the resistivity is 1207 λ_tr over the square of the plasma energy in eV, times 0.99 for how fully 300 K excites the phonons, and times 0.50 for the rest: the current favours the states that scatter least, and the bands change within kT of the Fermi level. With only the temperature and the phonons' excitation changed, as in Ziman's formula, it rises by 0.338% per K at 300 K, and falls to 89.1 μΩ cm at 77 K, where that formula errs high. Half of the resistivity at 77 K comes from phonons under 1.9 meV.", "The mean free path, weighted by the current, is 12.8 nm. A square wire 8 nm wide along b, the best of three directions at right angles, would have 475 μΩ cm, if its walls scatter every electron diffusely. Wires in other directions may differ: in our two tests on cubic metals, they gave up to 7% more in NiAl, and about twice as much in ReO₃.", "By Drude's formula, the resistivity is scaled from the plasma energy on the Fermi surface's mesh to the converged one. The mean free path isn't scaled, and its change with the mesh isn't given. With an eighth of the points on the mesh for the Fermi surface, the resistivity comes out 3% lower, and changes by up to 5% along single directions, and the wire's differs by 3%. The density of states on the mesh for the Fermi surface is 23% above the converged one, so λ is probably about as much too high. The figure that is given for the states at the Fermi level is the converged one, and not the mesh's. The phonons' own mesh wasn't refined. The phonons were calculated directly at none of the wavevectors that would double the primitive cell, so an instability there could be missed. Plainly interpolated, some phonons would be imaginary, and only their correction on a finer mesh of k-points makes them real, so λ is rougher than usual.", "The remaining notes are on the crystal's structure and ground state.", "The ground state's bands, in r²SCAN+rVV10, touch or overlap only slightly, and that functional can close a real gap."], "on_the_method": {"known_error": "In our tests it gave 0.35 to 1.6 times the measured resistivities of 37 compounds, and typically 0.85 times. Those runs had passed the checks that this one failed."}}, "run_times": {"this_property": ["r²SCAN single point (6 atoms, 48 k-points): 6 s on 4 vCPUs (AMD EPYC).", "r²SCAN relaxation, 2 runs (6 atoms): 12 s (196 k-points, 6 steps) and 14 s (432 k-points, 4 steps) on 16 vCPUs (AMD EPYC).", "r²SCAN DFPT electron–phonon coupling with its ground state, Boltzmann resistivity and Eliashberg equations (6 atoms, 243 k-points, 9-point q-mesh, 4,608-point fine k- and q-mesh): 2.2 h on 60 vCPUs (Intel Xeon).", "Together these used 130 vCPU-hours."]}}